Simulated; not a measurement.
{"formula": "Ca5MgZn2", "space_group": "I4/mcm", "property": "surface energy and work function", "of": {"face": "(1 1 0)", "terminations": ["Ca4Zn2, with Zn at 1.35 Å beneath it as cut", "Zn, with 2 Ca at 0.58 Å beneath it as cut"]}, "method": {"name": "r²SCAN on a slab", "program": "dft", "known_error": "In our r²SCAN tests, work functions were 0.2 eV too low on average and up to 0.7 (37 faces of 16 crystals), and five elements' mean surface energies within 21% of measurement; compounds' are untested."}, "notes": ["The surface stress is rough: in our test on one face of a metal, it went from 0.8 to 1.9 N/m with the mesh and the thickness.", "The cut breaks 11.5 Ca–Zn (3.16 to 3.28 Å), 6.9 Ca–Ca (3.71 to 3.86 Å), 4.6 Ca–Mg (3.47 Å) and 1.1 Zn–Zn (2.70 Å) bonds per nm², for the two new faces together.", "The slab's two sides differ, so its energy and stress are their means, and any pair of numbers is in the order of the terminations.", "The slab is bare and stoichiometric. A learned potential (PET-OMat) chose its cut and starting positions, from which r²SCAN relaxed it, with its middle held. A reconstruction may have been missed, and no other thickness was tried."], "structure": {"cell": {"a": 8.185, "c": 15.062}, "sites": [["Ca", "4c", 0, 0, 0], ["Ca", "16l", 0.1667, 0.6667, 0.1401], ["Mg", "4a", 0, 0, 0.25], ["Zn", "8h", 0.3833, 0.8833, 0]], "relaxed_in": "r²SCAN", "starting_structure": "a calculated one from the Alexandria database", "slab": {"atoms": 32, "thickness_A": 11.6, "surface_cell": {"a": 9.5, "b": 9.5, "gamma": 104.9}}}, "values": {"mean_surface_energy_J_per_m2": 0.68, "work_function_eV": [3.01, 3.2], "mean_tensile_surface_stress_averaged_over_directions_N_per_m": 0.2, "outer_atoms_move_out_from_slab_middle_A": [{"Zn": -0.2, "Ca": -0.05}, {"Zn": -0.5}]}, "ground_state": {"method": "r²SCAN", "program": "dft", "energy_above_hull_meV_per_atom": 5, "magnetic_order": "none"}, "notes_on_the_results": {"notes": ["Another cut of this face gives 0.67 J/m², as the mean of its two sides.", "Another cut of this face gives 0.72 J/m²."]}, "run_times": {"this_property": ["The learned potential PET-OMat, first guess at the structure, which DFT may not use (16 atoms): 7 s on 4 vCPUs (Intel Xeon).", "The learned potential PET-OMat, screening and relaxations of candidate slabs, 3 runs (at most 112 atoms): from 52 s (1 face) to 5.4 min (13 faces) on 16 vCPUs (AMD EPYC), summing to 7.4 min.", "r²SCAN relaxation in a fixed cell, 7 runs (cell with vacuum): from 48 s (32 atoms, 25 k-points, 4 steps) to 5.7 min (64 atoms, 12 k-points, 4 steps) on 16 vCPUs (Intel Xeon), summing to 13 min.", "r²SCAN single point, 11 runs: from 38 s (32 atoms, 49 k-points, cell with vacuum) to 3.4 min (64 atoms, 24 k-points, cell with vacuum) on 16 vCPUs (Intel Xeon), summing to 16 min.", "Together these used 9.8 vCPU-hours.", "These runs were for 7 cuts of its faces together."]}}